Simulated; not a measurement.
{"material": "A free film of monoclinic (P2₁/c) ZrO2 with (111) faces, 6 layers of cations thick, at its crystal's own lattice, bare, doped with 1 × (2 N for O and 1 O vacancy) in the cell", "series": ["A free film of ZrO2, 6 layers of cations thick, with 4 in each, at its crystal's own lattice, doped with 1 × (2 N for O and 1 O vacancy) in the cell. What changes is the phase and its face.", "A free film of a compound in the phase monoclinic (P2₁/c) with (111) faces, 6 layers of cations thick, at its crystal's own lattice, bare, doped with 1 × (2 N for O and 1 O vacancy) in the cell. What changes is the compound.", "A free film of monoclinic (P2₁/c) ZrO2 with (111) faces, 6 layers of cations thick, at its crystal's own lattice, bare, doped with 1 × (a dopant's neutral group) in the cell. What changes is the dopant."], "method": "Plane-wave PAW DFT in VASP 6.6.1, with static nuclei and a 600 eV cutoff, on a neutral periodic film of Zr24O45N2 with 14 Å of vacuum and a dipole correction. It was cut from the crystal's r²SCAN+rVV10 structure (indexed on a cell of 5.130, 5.234 and 5.291 Å at 90.0°, 99.1° and 90.0°), with a face of 7.328 × 7.442 Å at 115.0°. Energies are on a 1×2 k-mesh that is shifted off Γ. Levels are on a 2×2 one with Γ, which can miss a band's edge, and so are HSE06's energies, as differences from r²SCAN+rVV10's. One-shot HSE06 is HSE06's energy and levels on r²SCAN+rVV10's orbitals, without self-consistency. There is no vibrational energy, substrate or electrode. The cell has 24 cation sites, 4 in each layer, so the dopants aren't dilute. At each depth the learned potential PET-MAD, with an electrostatic term of ours, searched their sites and surroundings, from the undoped film's r²SCAN+rVV10 structure. The dopants stay in the named layers of cations, or for an anion beside them, and anything that only balances their charge may lie about a layer further. The middle is only 2 layers under a face's, so it isn't the bulk. It is both central layers, which dopants may share, so the sign of the vacuum's step there can depend on which the search took. r²SCAN+rVV10 relaxed the lowest few, with every atom free and steps from PET-MAD, and the other functionals' values are single points on the lowest that keeps the phase, or failing that the lowest. For the solution energy the undoped film takes up 2 NH3 and gives off 3 H2O, with molecules as free ones at 0 K. By our own mark, a doped film keeps its phase if the bonds of the half of its cations that lie furthest from the dopants are, as vectors, within 0.16 Å of the undoped film's on average.", "known_errors": ["r²SCAN+rVV10's segregation energies, against 4 estimated from annealed surfaces (Y in ZrO2 and Al2O3, Ca in MgO and Mg in Al2O3): 143% off on average (our mark is 50%), and 3 are too large in size; 4 of 4 have the right sign. This missed our marks. Their trends across dopants, and the solution energies, are unchecked.", "The crystals' ionisation energies in HSE06, one-shot or self-consistent, against 9 from photoemission on oxides and GaN: 7% off on average (our mark is 10%), and 3 are too large in size; the changes between them are 71% off (mark 50%), and 24 of 27 go the right way. This missed our marks.", "A search with twice the effort, from another seed, found a lower form, by over 0.05 eV a cell, in 3 of 35 of the dopants' depths that keep their phase. The largest gain was 1.05 eV a cell, or 70% of their mean solution energy.", "In PBEsol, Quantum ESPRESSO's energies for each area differ from VASP's by 1.1% on average, in 82 of our bare films.", "On average over the 319 of our bare ZrO2 films that had both, one-shot HSE06 differs from self-consistent HSE06 by 0.2% in the energy for each area, +0.05 eV (+0.6%) in the ionisation energy and +0.12 eV (+2.4%) in the gap.", "A dopant's own empty level may be further off. One-shot gaps are wider than self-consistent ones by 10% in TiO2, 32% in CeO2, and within 5% of them in our other compounds that had both.", "A doped film often has several nearly tied forms, and which is lowest can change the vacuum's step by 1 eV, or as much as its whole size."], "doubts": ["Some of these results are doubtful; see the notes after them."], "thickness_at_the_crystal's_density_nm": 1.7, "segregation_energy_eV_per_N": {"about": "The film's energy with the dopants there, over that with them in its middle.", "in the top layer": {"r²SCAN+rVV10": -0.571, "r²SCAN": -0.531, "PBEsol": -0.506, "LDA": -0.572, "one-shot HSE06": -0.506, "methods_agree_on_the_sign": "yes"}, "in the second layer": {"r²SCAN+rVV10": -0.393, "r²SCAN": -0.381, "PBEsol": -0.362, "LDA": -0.359, "one-shot HSE06": -0.377, "methods_agree_on_the_sign": "yes"}}, "about_the_edges": "Against the vacuum beside each face. The film's own edges are its last filled and first empty levels, wherever in the film they lie.", "the_undoped_film's_own_edges_eV": {"r²SCAN+rVV10": {"top": {"ionisation_energy": 7.12, "electron_affinity": 2.96}, "bottom": {"ionisation_energy": 7.12, "electron_affinity": 2.96}, "gap": 4.16}, "one-shot HSE06": {"top": {"ionisation_energy": 7.86, "electron_affinity": 2.52}, "bottom": {"ionisation_energy": 7.87, "electron_affinity": 2.52}, "gap": 5.35}}, "about_the_sites": "Coordinations are Hoppe's effective ones, with their weighted bond lengths, and charges are Bader's. A vacancy's place is the undoped film's O site that is left over when the others are paired with the doped film's anions. Those often move so that two or more sites share the vacancy, and another of them, a few Å away, could then as well have been given.", "with_the_dopants": {"in the top layer": {"search": "PET-MAD relaxed 870 starts, of which 0 left the phase, and r²SCAN+rVV10 relaxed 1.", "r²SCAN+rVV10_change_in_the_bonds_far_from_them_A": 0.01, "that_change_in_each_layer_from_the_top_A": [0.41, 0.11, 0.03, 0.01, 0.01, 0.0], "solution_energy_eV_per_N": {"r²SCAN+rVV10": 2.688, "r²SCAN": 2.652, "PBEsol": 2.394, "LDA": 2.591, "one-shot HSE06": 2.451, "methods_agree_on_the_sign": "yes"}, "change_from_the_undoped_film_in_the_top's_vacuum_over_the_bottom's_eV": {"r²SCAN+rVV10": -0.68, "r²SCAN": -0.68, "PBEsol": -0.63, "LDA": -0.63}, "the_film's_own_edges_eV": {"r²SCAN+rVV10": {"top": {"ionisation_energy": 6.05, "electron_affinity": 2.34}, "bottom": {"ionisation_energy": 6.73, "electron_affinity": 3.01}, "gap": 3.72}, "one-shot HSE06": {"top": {"ionisation_energy": 6.64, "electron_affinity": 1.98}, "bottom": {"ionisation_energy": 7.31, "electron_affinity": 2.66}, "gap": 4.66}}, "r²SCAN+rVV10_sites": [{"what": "N", "depth_under_the_top_layer_A": 0.52, "as": "1 N on 4 cations at 2.11 Å, -1.68 e"}, {"what": "N", "depth_under_the_top_layer_A": 0.75, "distances_to_those_before_A": [3.72], "as": "1 N on 4 cations at 2.18 Å, -1.71 e"}, {"what": "O vacancy", "depth_under_the_top_layer_A": -1.16, "distances_to_those_before_A": [4.21, 2.29]}]}, "in the second layer": {"search": "PET-MAD relaxed 1002 starts, of which 0 left the phase, and r²SCAN+rVV10 relaxed 5. The others ended +0.08, +0.11, +0.11 and +0.15 eV from this one.", "r²SCAN+rVV10_change_in_the_bonds_far_from_them_A": 0.01, "that_change_in_each_layer_from_the_top_A": [0.67, 0.24, 0.06, 0.02, 0.01, 0.0], "solution_energy_eV_per_N": {"r²SCAN+rVV10": 2.866, "r²SCAN": 2.802, "PBEsol": 2.538, "LDA": 2.804, "one-shot HSE06": 2.58, "methods_agree_on_the_sign": "yes"}, "change_from_the_undoped_film_in_the_top's_vacuum_over_the_bottom's_eV": {"r²SCAN+rVV10": -0.68, "r²SCAN": -0.68, "PBEsol": -0.62, "LDA": -0.62}, "the_film's_own_edges_eV": {"r²SCAN+rVV10": {"top": {"ionisation_energy": 6.27, "electron_affinity": 2.48}, "bottom": {"ionisation_energy": 6.96, "electron_affinity": 3.17}, "gap": 3.79}, "one-shot HSE06": {"top": {"ionisation_energy": 6.87, "electron_affinity": 2.04}, "bottom": {"ionisation_energy": 7.55, "electron_affinity": 2.73}, "gap": 4.82}}, "r²SCAN+rVV10_sites": [{"what": "N", "depth_under_the_top_layer_A": 2.09, "as": "1 N on 4 cations at 2.17 Å, -1.71 e"}, {"what": "N", "depth_under_the_top_layer_A": 3.76, "distances_to_those_before_A": [2.76], "as": "1 N on 4 cations at 2.15 Å, -1.67 e"}, {"what": "O vacancy", "depth_under_the_top_layer_A": -1.11, "distances_to_those_before_A": [3.72, 6.15]}]}, "in the middle": {"search": "PET-MAD relaxed 902 starts, of which 8 left the phase, and r²SCAN+rVV10 relaxed 3. Of PET-MAD's starts, 1 came from the forms that like dopants or hosts take. The others ended +0.11 and +0.17 eV from this one.", "r²SCAN+rVV10_change_in_the_bonds_far_from_them_A": 0.04, "that_change_in_each_layer_from_the_top_A": [0.03, 0.05, 0.21, 0.33, 0.09, 0.04], "solution_energy_eV_per_N": {"r²SCAN+rVV10": 3.259, "r²SCAN": 3.183, "PBEsol": 2.9, "LDA": 3.163, "one-shot HSE06": 2.957, "methods_agree_on_the_sign": "yes"}, "change_from_the_undoped_film_in_the_top's_vacuum_over_the_bottom's_eV": {"r²SCAN+rVV10": -0.01, "r²SCAN": -0.01, "PBEsol": -0.01, "LDA": 0.0}, "the_film's_own_edges_eV": {"r²SCAN+rVV10": {"top": {"ionisation_energy": 6.9, "electron_affinity": 3.39}, "bottom": {"ionisation_energy": 6.91, "electron_affinity": 3.41}, "gap": 3.51}, "one-shot HSE06": {"top": {"ionisation_energy": 7.51, "electron_affinity": 2.98}, "bottom": {"ionisation_energy": 7.52, "electron_affinity": 3.0}, "gap": 4.53}}, "r²SCAN+rVV10_sites": [{"what": "O vacancy", "depth_under_the_top_layer_A": 7.83}, {"what": "N", "depth_under_the_top_layer_A": 9.47, "distances_to_those_before_A": [4.07], "as": "1 N on 4 cations at 2.13 Å, -1.66 e"}, {"what": "N", "depth_under_the_top_layer_A": 6.43, "distances_to_those_before_A": [2.24, 3.82], "as": "1 N on 4 cations at 2.20 Å, -1.75 e"}]}}, "r²SCAN+rVV10_structure_with_the_dopants_in_the_top_layer": {"cell_A": [[7.328, 0.0, 0.0], [-3.15, 6.743, 0.0], [0.0, 0.0, 30.2]], "fractional_positions": {"O": "0.6258 0.7026 0.7685; 0.1794 0.3647 0.7640; 0.5910 0.1900 0.7605; 0.2076 0.8635 0.7298; 0.4247 0.6220 0.6974; 0.3368 0.2491 0.6845; 0.9994 0.3544 0.6724; 0.5280 0.9975 0.6685; 0.9483 0.8458 0.6609; 0.1814 0.6816 0.6275; 0.5817 0.5158 0.6206; 0.1282 0.1687 0.6128; 0.7786 0.2716 0.6048; 0.6923 0.9028 0.5904; 0.3541 0.0135 0.5815; 0.9054 0.6657 0.5738; 0.3044 0.5049 0.5677; 0.5412 0.3350 0.5325; 0.9411 0.1751 0.5267; 0.4912 0.8280 0.5192; 0.1497 0.9339 0.5102; 0.0580 0.5631 0.4962; 0.7180 0.6698 0.4871; 0.2663 0.3231 0.4793; 0.6672 0.1628 0.4732; 0.9062 0.9945 0.4390; 0.3057 0.8354 0.4334; 0.8543 0.4858 0.4242; 0.5090 0.5917 0.4162; 0.4267 0.2274 0.4014; 0.0820 0.3300 0.3925; 0.6284 0.9745 0.3859; 0.0314 0.8210 0.3795; 0.2640 0.6556 0.3443; 0.6695 0.5078 0.3381; 0.2188 0.1461 0.3308; 0.8595 0.2432 0.3240; 0.8108 0.8877 0.3068; 0.4479 0.9889 0.3019; 0.9848 0.6119 0.2862; 0.3858 0.4814 0.2849; 0.6111 0.3079 0.2487; 0.0377 0.1834 0.2427; 0.5908 0.8061 0.2403; 0.2344 0.9069 0.2315", "Zr": "0.4661 0.4095 0.7410; 0.9078 0.3134 0.7382; 0.5052 0.8885 0.7341; 0.9101 0.8013 0.7308; 0.2641 0.9937 0.6483; 0.8251 0.0614 0.6463; 0.2991 0.4666 0.6416; 0.8577 0.5314 0.6407; 0.6280 0.6476 0.5555; 0.1884 0.7189 0.5530; 0.6560 0.1201 0.5474; 0.2186 0.1916 0.5448; 0.9889 0.3072 0.4609; 0.5525 0.3788 0.4586; 0.0193 0.7776 0.4534; 0.5831 0.8488 0.4513; 0.3535 0.9676 0.3685; 0.9138 0.0346 0.3648; 0.3784 0.4391 0.3589; 0.9460 0.5087 0.3552; 0.7031 0.6126 0.2735; 0.2956 0.7232 0.2711; 0.7617 0.0999 0.2648; 0.2973 0.1593 0.2629", "N": "0.8198 0.0274 0.7187; 0.7838 0.5141 0.7112"}}, "notes_on_the_results": {"doubts": ["With the host's own atoms put back, the film with the dopants in the second layer relaxes in PET-MAD to 0.48 eV over the undoped film, so its values probably include a lasting rearrangement of the host.", "With the dopants in the second layer, the O vacancy has ended at or partly at the top face, so the values there include its own segregation."]}, "run_times": ["a crystal's r²SCAN+rVV10 relaxation in VASP, with steps from PET-MAD (12 atoms): 274 s on 16 vCPUs (AMD EPYC).", "a search of the faces with the learned potential PET-MAD, 2 runs (72 atoms): 223 to 258 s each on 16 vCPUs (AMD EPYC, Intel Xeon).", "a film's r²SCAN+rVV10 relaxation in VASP, with steps from PET-MAD, 10 runs (71 to 72 atoms): 734 to 1,747 s each on 16 vCPUs (AMD EPYC, Intel Xeon).", "a search of the dopants' sites with the learned potential PET-MAD, 12 runs (71 atoms): 209 to 543 s each on 32 vCPUs (AMD EPYC, Intel Xeon).", "a film's single points in VASP, in r²SCAN+rVV10, r²SCAN, PBEsol and the LDA, with Bader's charges by critic2, 4 runs (71 to 72 atoms): 1,547 to 2,858 s each on 16 vCPUs (AMD EPYC, Intel Xeon).", "a film's one-shot HSE06 single point in VASP, after one in r²SCAN+rVV10, 4 runs (71 to 72 atoms): 1,210 to 1,769 s each on 32 vCPUs (AMD EPYC, Intel Xeon).", "a crystal's single points in VASP, in r²SCAN+rVV10, r²SCAN, PBEsol and the LDA, with Bader's charges by critic2 (12 atoms): 274 s on 8 vCPUs (AMD EPYC).", "a crystal's one-shot HSE06 single point in VASP, after one in r²SCAN+rVV10 (12 atoms): 165 s on 8 vCPUs (Intel Xeon).", "a molecule's r²SCAN+rVV10 relaxation in VASP, and its single points in the other functionals, 2 runs (3 to 4 atoms): 344 to 457 s each on 16 vCPUs (AMD EPYC, Intel Xeon).", "a search of the dopants' sites with the learned potential PET-MAD (71 atoms): 24 s on 8 vCPUs (AMD EPYC)."]}